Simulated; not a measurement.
{"formula": "BaZn2(PO4)2", "space_group": "P2_1/c", "property": "point defect", "of": {"defect": "Zn vacancy", "site": ["Zn", "4e", 0.4271, 0.0745, 0.7102]}, "method": {"name": "r²SCAN supercell at one k-point, searched from several starting structures in PBEsol, corrected for its size, and set against HSE06's band edges", "program": "VASP 6.6.1, with our DFT code for the band edges and the permittivity, and pydefect 0.10.1 for the correction", "known_error": "This sort of defect wasn't checked systematically, but donors' levels deeper than 0.1 eV were 0.4 eV from measured ones on average, and anion vacancies' 0.6 eV, and localised holes were up to 0.8 eV too deep; formation energies were 0.5 eV off for Schottky and Frenkel pairs, nearly all in halides, and a like calculation of neutral oxygen vacancies was 0.8 eV off."}, "notes": ["The remaining notes are on the crystal's structure and ground state.", "The gap in r²SCAN is typically 20 to 30% too narrow, by our tests."], "caution": "Some of these results are doubtful; see the notes after them.", "values": {"host_band_gap_eV": 6.11, "stable_charges": [2, -1, -2], "transition_levels": [{"charges": "+2/-1", "above_valence_band_eV": null, "below_conduction_band_eV": null}, {"charges": "-1/-2", "above_valence_band_eV": 2.83, "below_conduction_band_eV": 3.28, "kind": "hole localised at the defect"}], "formation_energy_with_fermi_level_at_valence_band_top_eV": {"+2": 2.76, "+1": 3.78, "0": 4.37, "-1": 4.93, "-2": 7.76}, "formation_energy_with_fermi_level_in_mid_gap_eV": 1.65, "growth_for_these_energies": {"favours_the_defect": "most", "chemical_potentials_from_elements_at_0_K_eV": {"Zn": -2.63}, "in_equilibrium_with": ["O₂ gas at 1000 K and 1 bar", "solid BaZnP₂O₇ from the Materials Project"]}, "opposite_growth": {"chemical_potentials_from_elements_at_0_K_eV": {"Zn": 0.0}, "in_equilibrium_with": ["elemental Zn"], "adds_to_formation_energy_eV": 2.63}, "unpaired_electrons": {"+2": 0, "-1": 1, "-2": 0}, "capture_of_a_carrier": {"charge_before": -1, "captures": "electron", "zero_phonon_line_eV": 3.28, "relaxation_energy_eV": 1.49, "mean_phonon_energy_meV": 80, "huang_rhys_factor": null, "classical_barrier_to_nonradiative_capture_eV": 0.54, "emission_peak_if_radiative_eV": 1.79, "emission_width_at_300_K_eV": 0.85}}, "structure": {"cell": {"a": 8.594, "b": 9.773, "c": 9.141, "beta": 91.41}, "sites": [["Ba", "4e", 0.2466, 0.0843, 0.1041], ["Zn", "4e", 0.085, 0.6814, 0.0586], ["Zn", "4e", 0.4271, 0.0745, 0.7102], ["P", "4e", 0.0578, 0.0888, 0.742], ["P", "4e", 0.4528, 0.7029, 0.0734], ["O", "4e", 0.0058, 0.0513, 0.3076], ["O", "4e", 0.045, 0.6328, 0.6294], ["O", "4e", 0.0521, 0.1921, 0.6159], ["O", "4e", 0.226, 0.0799, 0.8042], ["O", "4e", 0.297, 0.6528, 0.0096], ["O", "4e", 0.4216, 0.1933, 0.5443], ["O", "4e", 0.4446, 0.6462, 0.6237], ["O", "4e", 0.4947, 0.1111, 0.2962]], "relaxed_in": "r²SCAN", "starting_structure": "a measured one from the Crystallography Open Database"}, "ground_state": {"method": "r²SCAN", "program": "our DFT code", "energy_above_hull_meV_per_atom": 0, "magnetic_order": "none"}, "notes_on_the_results": {"notes": ["Charges from +4 to −2 were calculated, in a supercell of 104 atoms whose images lie 12.4 Å apart. There, at one mean-value k-point, away from Γ, VASP relaxed 54 defect structures with PBEsol, and then, with r²SCAN, the best at each charge that the defect held. A relaxation stops, often at its first step in the second functional, once it is predicted to gain under 4 meV more in the first or 8 meV in the second, and that gain is counted. One that runs out of steps may have up to 50 meV left. The size correction (after Kumagai and Oba) uses a static permittivity of 6.7 to 7.2 by axis. Of two sites it is on the one that is lowest at a charge of −2, by 0.45 eV in PBEsol. Its other charges were started only there, and on another site its levels may differ.", "Aligned by the mean electrostatic potential, HSE06's valence-band top lies 0.90 eV below r²SCAN's, and its conduction-band bottom 0.41 eV above r²SCAN's, whose gap is 4.81 eV with the supercell's settings. Unless it is said below, a deep level stays put while those edges move, so its depth changes by that edge's shift.", "The level (+2/−1) isn't settled, since if the localised hole comes out too deep, it comes out too near the valence band. The crossing (+2/−2) doesn't depend on that, and lies 1.25 eV above the valence-band top. At the level (−1/−2) the hole is localised on a single O (one with 1 Ba and 1 P neighbours). Its energy is taken from the orbital that it empties, in the distorted cell with that orbital filled, since r²SCAN would spread it out, and moves with the valence-band top from r²SCAN to HSE06.", "At a charge of −2, its 4 nearest O (at first 1.91 to 1.98 Å away) move about 0.25 Å outwards. At a charge of +2, one O atom nearby moves 2.9 Å, into the empty site, and then has 2 O at 1.42 to 1.53 Å. At a charge of −1 the defect has the localised hole. 74% of its orbital is on one O, with 17% on another O nearby. The first O's bond to P, of 1.49 Å, lengthens by 0.07 Å, and its bond to Ba, of 2.54 Å, lengthens by 0.32 Å. The angle between those two bonds closes from 131° to 120°.", "At a charge of 0 it or the atoms near it can rearrange, but the best such structure that was found misses being stable by 0.17 eV where it comes nearest: one O atom nearby moves 1.2 Å towards the site, and then has 1 P at 1.51 Å, while 3 other O atoms move 0.6 to 1.2 Å towards the site, and two O have formed a bond of 1.50 Å.", "At a charge of −1 the defect can capture an electron from the conduction-band bottom, which frees 3.28 eV. The atoms then move, by 4.2 amu^½ Å in mass-weighted distance, and give 1.49 eV to phonons, so the emission peaks at 1.79 eV. Of that relaxation, 0.37 eV is the correction for the cell's size, mostly for the ions' polarisation beyond it. The motion and its forces are only those within the cell. By the forces that set off that motion, the phonons' mean energy is 80 meV, and so the Huang–Rhys factor is 19. That makes the band 0.81 eV wide at half its height in the cold, and 0.85 eV at 300 K. The two states' parabolas cross 0.54 eV up, which is the classical barrier to capture without light. Any error in HSE06's gap passes into these energies. Stiff modes rule the phonons' mean energy, and far softer ones the atoms' motion, so that Huang–Rhys factor can't be trusted. In our tests in GaN, this method's emission peaks were 0.15 to 0.9 eV too low.", "At a charge of +4 at least one starting structure didn't settle, or rearranged the whole cell, and is left out. At a charge of 0 or above, the vacancy's holes can bond the anions around it in many ways. So further starting structures brought those anions together, or moved one towards the empty site. The most promising new structures, if any, were also relaxed in r²SCAN, and count where it finds them clearly lower. A still lower one isn't ruled out.", "By this method a hole also traps itself in the perfect crystal, by 0.96 eV, so no more than the rest of its depth binds it to the defect.", "These numbers aren't settled, and are only for information. Counted from the valence-band top, the runs put the level (+2/−1) at 0.72 eV.", "With the Fermi level at the valence-band top, the formation energy is 4.53 eV at a charge of +4. By these runs that charge is never stable, and in a larger cell the defect may not keep it.", "O₂ is taken as no richer than at 1000 K and 1 bar, and all else is at 0 K. With the Fermi level less than 2.23 eV below the conduction-band bottom its energy is below zero, so it would form until it had pushed the Fermi level back.", "Only the nearest neighbours are listed, so longer bonds may be left out. HSE06 often makes so wide a gap too narrow, by a few tenths of an eV or, in the widest, by over 2 eV, so levels may lie further from one edge or both than is given, and one just inside the true gap may be missed. The edges' error also passes into the formation energies of charged states, and of those with a shallow or localised carrier."]}, "run_times": {"this_property": ["Our DFT code, r²SCAN single point (52 atoms, 16 k-points): 14 s on 16 vCPUs (AMD EPYC).", "Our DFT code, HSE06 single point (52 atoms, 8 k-points): 2.9 min on 32 vCPUs (AMD EPYC).", "Our DFT code, r²SCAN single point with band energies (52 atoms, 36 k-points, bands at 4 k-points): 22 s on 16 vCPUs (AMD EPYC).", "Our DFT code, r²SCAN DFPT Γ-point phonons, permittivity and Born charges with their ground state (52 atoms, 16 k-points, further k-points of its own for the field's response): 4.6 min on 16 vCPUs (AMD EPYC).", "pydefect, finite-size charge corrections, 55 runs: 2 to 5 s each on 4 vCPUs, summing to 2.6 min.", "Its runs, timed or not, include those on the perfect crystal, and any on an element, but not those behind its hull of competing phases."]}}